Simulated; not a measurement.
{"formula": "Na5AuO3", "space_group": "C2/m", "property": "relaxed structure and formation energy", "method": {"name": "r²SCAN", "program": "dft", "known_error": "On oxides and halides in our tests, it missed measured formation enthalpies by 0.07 eV per atom and volumes by 1% on average. Its competing phases and elements may have used any of our builds. Put on one zero, their energies agreed within 0.13 meV per atom in nine of ten, but about one magnetic run in fifty ended in another state."}, "notes": ["The values with spin–orbit coupling rest on a further run, with no atom moved. All the others leave it out.", "The hull is built from a list of measured and predicted phases of these elements, in the same method. Most of those were relaxed by a learned potential and then loosely by DFT, which in a few left the potential's cell as it was.", "In our tests the cohesive energies of 22 transition metals missed by 0.4 eV per atom on average, and a compound carries its elements' errors in proportion.", "A label such as Na1 counts that element's sites, in the structure's order.", "The formation energy is relative to bcc Na, fcc Au and O₂ molecules.", "In our tests on compounds of Rh, Ir, Pd, Pt or Au with oxygen or a halogen, the gap in r²SCAN was typically 30 to 50% narrower than HSE06's, which may itself be too wide."], "structure": {"cell": {"a": 5.674, "b": 5.835, "c": 8.489, "beta": 104.52}, "sites": [["Na", "2a", 0, 0, 0], ["Na", "8j", 0.1854, 0.2545, 0.3359], ["Au", "2b", 0, 0.5, 0], ["O", "2c", 0, 0, 0.5], ["O", "4i", 0.3712, 0, 0.2005]], "relaxed_in": "r²SCAN", "before_relaxation": {"source": "a calculated one from the Alexandria database", "space_group": "P-1", "cell": {"a": 3.69, "b": 5.099, "c": 16.123, "alpha": 86.37, "beta": 89.6, "gamma": 89.74}, "sites": [["Na", "2i", 0.0008, 0.1919, 0.4034], ["Na", "2i", 0.0018, 0.6053, 0.0876], ["Na", "2i", 0.0023, 0.8359, 0.2561], ["Na", "2i", 0.4986, 0.045, 0.0861], ["Na", "2i", 0.4992, 0.3344, 0.5738], ["Au", "2i", 0.4981, 0.6617, 0.7484], ["O", "1a", 0, 0, 0], ["O", "1g", 0, 0.5, 0.5], ["O", "2i", 0.4965, 0.9724, 0.6613], ["O", "2i", 0.4996, 0.6482, 0.166]]}}, "values": {"formation_energy_eV_per_atom": -1.228, "energy_above_hull_meV_per_atom": 24, "cohesive_energy_eV_per_atom": 3.15, "band_gap_eV": 2.51, "gap_is_direct": false, "least_direct_gap_eV": 2.63, "density_g_per_cm3": 4.39, "volume_Å3_per_atom": 15.12, "magnetic_order": "none", "formation_energy_with_spin_orbit_eV_per_atom": -1.227, "band_gap_with_spin_orbit_eV": 2.46, "least_direct_gap_with_spin_orbit_eV": 2.57, "dimensions_of_bonding": 3, "is_polar": false, "nearest_neighbours_Å": {"Au–O": 2.01, "Na–O": 2.29}, "neighbours": {"Na1": "2 O at 2.35 Å (180° apart)", "Na2": "4 O at 2.29 to 2.45 Å [NaO₄ tetrahedron, angles 102 to 123°]", "Au": "2 O at 2.01 Å (180° apart)", "O1": "8 Na (4 at 2.44 and 4 at 2.45 Å) [ONa₈ cube]", "O2": "1 Au at 2.01 Å and 5 Na (2 at 2.29 and 3 at 2.35 Å) [OAuNa₅ trigonal prism]"}, "shortest_distances_of_other_pairs_Å": {"Na–Na": 2.7, "Na–Au": 2.84}, "lowest_mixture_of_other_formulas": [{"formula": "Na3AuO2", "space_group": "P4_2/mnm", "share_of_atoms": 0.667, "formation_energy_eV_per_atom": -1.201, "structure_is_from": "the Materials Project"}, {"formula": "Na2O", "space_group": "Fm-3m", "share_of_atoms": 0.333, "formation_energy_eV_per_atom": -1.356, "structure_is_from": "the Materials Project"}], "energy_above_that_mixture_meV_per_atom": 24}, "notes_on_the_results": {"notes": ["DFT reaches this structure both by itself and after a learned potential has taken the relaxation's first steps. No distortion of lower symmetry was looked for, except any that an order of spins or orbitals brings, so the crystal may be unstable against one.", "The crystal's relaxation began in space group P-1 with 18 atoms in the primitive cell, and ended within 0.03 Å of the higher symmetry of space group C2/m.", "Through its 2 O, Na1 shares corners with 8 Na (Na–O–Na 86 to 142°). Through its 4 O, Na2 shares edges with 5 Na, and corners with 12 Na (Na–O–Na 86 to 180°). That count leaves out Au.", "No other structure of this formula was found to lie lower.", "No moments survive from a start with parallel spins.", "The band gap is indirect, from the zone-boundary point k = (0.5, 0.5, 0) to Γ. The least direct gap lies at Γ. Here k is in the reciprocal axes of the conventional cell."]}, "run_times": {"relaxation_and_ground_state": ["The learned potential PET-MAD, first guess at the structure, which DFT may not use (18 atoms): 17 s on 4 vCPUs (AMD EPYC).", "r²SCAN single point, 2 runs (18 atoms, spin-polarised): 9 s (40 k-points) and 11 s (32 k-points) on 16 vCPUs (Intel Xeon).", "r²SCAN single point, 3 runs (9 atoms): from 8 s (48 k-points) to 21 s (324 k-points) on 4 vCPUs (Intel Xeon), summing to 43 s.", "r²SCAN relaxation, 5 runs (18 atoms): from 7 s (24 k-points, 2 steps) to 30 s (40 k-points, 14 steps) on 16 vCPUs (Intel Xeon), summing to 73 s.", "r²SCAN relaxation (9 atoms, 72 k-points, 2 steps): 10 s on 4 vCPUs (Intel Xeon).", "r²SCAN single point with band energies, 2 runs (9 atoms, 72 k-points): 14 s (bands at 35 k-points) and 20 s (bands at 134 k-points) on 4 vCPUs (Intel Xeon).", "r²SCAN+SOC single point with band energies (9 atoms, 48 k-points, bands at 12 k-points): 6 s on 16 vCPUs (Intel Xeon).", "Together these used 33 vCPU-minutes."]}}